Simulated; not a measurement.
{"formula": "LaAuSe2", "space_group": "Pbcm", "property": "electric field gradients and quadrupole couplings", "method": {"name": "r²SCAN+rVV10", "program": "dft", "known_error": "These runs use's own PAW data, which differ from the ground state's."}, "notes": ["The gradients are for atoms at rest. Vzz is the tensor's principal value of largest size. A coupling is the size of eQVzz/h, for the isotope's tabulated quadrupole moment Q (Stone, IAEA, INDC(NDS)-0833, 2021). A site's number counts its element's sites in the structure's order.", "Spin–orbit coupling is left out, which can move the gradients at and beside Au. In our tests it moved some heavy elements' by next to nothing, and Bi's in Bi₂Se₃ by over half.", "The remaining notes are on the crystal's structure and ground state.", "The gap in r²SCAN+rVV10 is typically 20 to 30% too narrow, by our tests."], "caution": "Some of these results are doubtful; see the notes after them.", "values": {"sites": {"La": {"Vzz_1e21_V_per_m2": -5.18, "asymmetry": 0.18, "isotope": "139La", "quadrupole_coupling_size_MHz": 25.8, "highest_NQR_line_MHz": 5.51}, "Au": {"Vzz_1e21_V_per_m2": 40.0, "asymmetry": 0.46, "Vzz_axis": "at 88° to its shortest bond (to Se)", "isotope": "197Au", "quadrupole_coupling_size_MHz": 529, "highest_NQR_line_MHz": 274}, "Se1": {"Vzz_1e21_V_per_m2": 8.18, "asymmetry": 0.04}, "Se2": {"Vzz_1e21_V_per_m2": 20.9, "asymmetry": 0.99}}}, "structure": {"cell": {"a": 6.462, "b": 7.595, "c": 8.062}, "sites": [["La", "4d", 0.1686, 0.0393, 0.25], ["Au", "4c", 0.4946, 0.25, 0], ["Se", "4c", 0.9161, 0.25, 0], ["Se", "4d", 0.3746, 0.4167, 0.25]], "relaxed_in": "r²SCAN+rVV10", "starting_structure": "a calculated one from the Alexandria database"}, "ground_state": {"method": "r²SCAN+rVV10", "program": "dft", "energy_above_hull_meV_per_atom": 52, "magnetic_order": "none"}, "notes_on_the_results": {"notes": ["By Löwdin's projections in the DFT code, Au's d orbitals hold 9.67 electrons, and dxy + dx²−y² − (dxz + dyz)/2 − dz² is −0.05, with z along the axis of Vzz. These counts move charge from anions to cations, so they compare only between sites with like neighbours, and to about 0.03 electron. A positive imbalance makes Vzz more positive, but uneven p orbitals, which aren't counted, often outweigh it.", "The gradient at Au is less sure than the known error says. Those of linear gold(I) were 11 to 38% too small, and those of square-planar gold(III) up to 1.9 mm/s off, most of all where the measured one is near zero.", "Where the asymmetry is near 1, Vzz's sign and axis say little."]}, "run_times": {"this_property": ["r²SCAN+rVV10 single point with electric field gradients (16 atoms, 96 k-points): 86 s on 4 vCPUs (Intel Xeon).", "r²SCAN+rVV10 single point (16 atoms, 96 k-points): 42 s on 4 vCPUs (AMD EPYC).", "Together these used 8.5 vCPU-minutes."]}}